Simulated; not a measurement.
{"title": "On bare monoclinic ZrO₂(-111), one Zr atom takes 3 HCOO", "sort": "removal by an acid", "process": "A model of a step in thermal atomic layer etching. Materials and reagents are varied systematically, so this pair needn't be a known or workable etch.", "surface": "bare monoclinic ZrO₂(-111). The reacting atom is one of the top Zr atoms, chosen for its low coordination. It starts with 6 O as neighbours.", "notation": "Each energy is that of its equation's right side less the left, so it's negative where energy is released. What isn't in square brackets is a gas.", "series": [{"series": "On oxides, a metal atom takes 3 HCOO", "what_changes": "the surface", "here": "bare monoclinic ZrO₂(-111)"}, {"series": "On bare monoclinic ZrO₂(-111), one Zr atom takes 3 of an anionic ligand", "what_changes": "the ligand", "here": "HCOO"}, {"series": "On bare monoclinic ZrO₂(-111), one Zr atom takes one HCOO after another", "what_changes": "their number", "here": 3}], "method": {"slab": "The slab was cut from the bulk crystal, with 3 trilayers, of which the lowest is held. Its back is bare and relaxed. For this record DFT relaxed all but the 36 held atoms of the slab's 108 (Zr₃₆O₇₂), in a periodic cell of 11.97 by 12.18 Å at 114° (1.33 nm²) that is 27.5 Å high.", "dft": "Plane-wave PAW DFT in our DFT code, with a cutoff of 570 eV (around which the plane waves fade out), the Γ point alone, Gaussian smearing of 0.02 eV and a dipole correction. Each gas is one molecule in a box, at the same cutoff. Structures were converged on r²SCAN+rVV10's own forces, to 0.03 eV/Å unless a doubt says otherwise, by our optimiser, in which a learned potential only chooses the next point. Each energy is then a single point with a search for lower electronic states, magnetic ones included. The values in HSE06-D3(BJ), rev-vdW-DF2, RPBE and ωB97M-V are such single points on r²SCAN+rVV10's structures, and not those methods' own minima or saddles. RPBE has no dispersion term, so can put a state that dispersion binds, as it does a large adsorbed molecule, far too high.", "search": "Each changed surface was searched with the potential PET-MAD-S 1.6, learned from r²SCAN without spin, with D3(BJ) added, in 528 to 912 relaxations from random starts, short hot dynamics, ligands placed anew, hops of anions and hops of protons. Only forms in which every ligand is whole and bonded to the reacting atom, and no other metal atom has moved by over 1.6 Å, were counted. Those counts include a deeper search, from new starts and with more moves of anions, for the surface with 2 HCOO on its Zr atom and 2 H on its O atoms and the surface with 3 HCOO on its Zr atom and 3 H on its O atoms. For the surface with 3 HCOO on its Zr atom and 3 H on its O atoms, DFT also relaxed a form that was found from another start, or on the matching slab of Hf. Molecules' shapes and spins were searched with the learned potential OrbMol-v2. DFT relaxed the lowest one or few of each, and its own lowest is given. A lower form may exist."}, "known_errors": ["This sort missed our check against whether acetylacetone etches oxide powders continuously, a little or not at all, which tests only an order. Over 9 cases, the energy of an atom's whole removal from one flat face in r²SCAN+rVV10 put 7 of 20 like pairs (35%) in the measured order, where the mark was 75% and chance gives 50%. So these energies alone don't tell which oxides an acid etches. No other acid was tested. Split afterwards, 4 of 6 pairs of one valence were right, but only 3 of the other 14. The likely reason is that these energies lack the entropy of the gas that is used up, and so favour a metal that takes more ligands.", "A search with twice the effort and another seed led DFT to a form of one of the changed surfaces over 0.1 eV lower in 11 of 46 repeated cases (by up to 1.33 eV). Those repeats were made without any deeper search. On halides, slabs with 1.5 to 2.1 times the atoms changed 12 cases' energies by 0.076 eV on average (2.1% of their mean size), and by at most 0.22. VASP, on the same structures and where it found the same total moments, changed 26 cases' energies by 0.035 eV on average (1.3% of their mean size), and by at most 0.18. A finer k-mesh changed 24 cases' energies by 0.007 eV on average (0.2% of their mean size), and by at most 0.08.", "With two or more ligands on the atom, one search alone can miss a far lower form. ", "Molecules and crystals passed our check of the changes between like cases, against measured or tabulated enthalpies, which include the vibrations that these energies lack. r²SCAN+rVV10's mean errors, with their shares of the enthalpies' mean size, were 0.17 eV (5%) for 19 sublimations of halides, 0.10 eV (9%) for 13 gaseous dimers and adducts, 0.31 eV (33%) for 9 gas reactions that each exchange two to four F for Cl (half of it from InF₃ alone) and 0.33 eV (35%) for 4 reactions that form gaseous acetylacetonates. In the first two groups its values mostly lie above the enthalpies. On r²SCAN+rVV10's structures the four shares were 4, 8, 50 and 52% in HSE06-D3(BJ); 11, 10, 39 and 46% in rev-vdW-DF2; 43, 42, 41 and 53% in RPBE; 4, 5, 35 and 24% in ωB97M-V.", "Energies are electronic ones, extrapolated to no smearing, with no zero-point, thermal or entropy terms and no spin–orbit coupling. They hold for this slab and coverage, and the slab's size wasn't varied for this case.", "These are differences between minima. No barrier was calculated, nor any decomposition of the ligands, and each gas is the one written molecule, though some would condense or form larger ones."], "values": [{"quantity": "energy to take up the last ligand from its acid", "definition": "[the surface with 2 HCOO on its Zr atom and 2 H on its O atoms] + HCOOH → [the surface with 3 HCOO on its Zr atom and 3 H on its O atoms]", "eV": {"r²SCAN+rVV10": -1.75, "HSE06-D3(BJ)": -1.67, "rev-vdW-DF2": -1.48, "RPBE": -0.58, "ωB97M-V": -1.82}, "agreement": "The 4 methods with dispersion agree on the sign, and span 0.34 eV, or 19% of r²SCAN+rVV10's value. RPBE, without dispersion, has the same sign as r²SCAN+rVV10."}], "notes": ["In the search for the surface with 2 HCOO on its Zr atom and 2 H on its O atoms, the learned potential met a form 0.63 eV below its own lowest, in which a ligand was no longer bonded to the reacting atom, and which DFT didn't calculate. That form was passed over, so the state may be metastable.", "With 2 HCOO, 1 of the surface's own O has changed site. That state's energy includes this, on which the methods can differ much.", "In the search for the surface with 3 HCOO on its Zr atom and 3 H on its O atoms, the learned potential met a form 0.38 eV below the given one, in which a ligand was no longer bonded to the reacting atom, and which DFT didn't calculate. That form was passed over, so the state may be metastable.", "With 3 HCOO, 1 of the surface's own O has changed site. That state's energy includes this, on which the methods can differ much.", "With 3 HCOO, a ligand is mainly bonded to a neighbouring Zr atom."], "states": {"about": "All of these are r²SCAN+rVV10's, unless a key names another method. An atom's number is its place in the cell, and a bonded neighbour is any atom within about 1.3 times the sum of the covalent radii. A slab's gap and edges are those of the whole thin slab at its k-points, surface states and underside included, so they aren't the material's own. The dipole is the whole cell's, and is positive where its positive end is on top. Numbers differ from state to state. Positions are those of the reacting atom, its ligands and their bonded neighbours, or of the atoms around a vacancy, with the vacuum along +z.", "each": [{"state": "the starting surface", "formula": "Zr₃₆O₇₂", "bonded_neighbours_Å": {"Zr99": "O106 1.98, O75 2.00, O96 2.13, O78 2.26, O105 2.27, O102 2.28"}, "bonds_that_tie_it_to_the_surface_Å": {"Zr99": [1.98, 2.0, 2.13, 2.26, 2.27, 2.28]}, "bader_charges_e": {"Zr99": 2.65}, "gap_eV": {"r²SCAN+rVV10": 4.17, "HSE06-D3(BJ)": 5.26}, "band_edges_from_the_vacuum_eV": {"r²SCAN+rVV10": {"highest_filled": -6.88, "lowest_empty": -2.71}, "HSE06-D3(BJ)": {"highest_filled": -7.57, "lowest_empty": -2.31}}, "dipole_e_Å": 0.0}, {"state": "the surface with 2 HCOO on its Zr atom and 2 H on its O atoms", "formula": "Zr₃₆C₂H₄O₇₆", "other_starts_relaxed_by_dft_lie_higher_by_eV": [0.21, 0.39, 0.44, 0.88, 0.91], "bonded_neighbours_Å": {"Zr99": "O75 2.07, O96 2.09, O78 2.10, O105 2.20, O113 2.22, O102 2.24, O115 2.38", "H109": "O108 0.96", "H110": "O106 0.96"}, "bonds_that_tie_it_to_the_surface_Å": {"Zr99": [2.07, 2.09, 2.1, 2.2, 2.24]}, "ligands'_bonds_to_metal_atoms_Å": ["HCOO: O111–Zr89 2.26, O113–Zr99 2.22", "HCOO: O115–Zr82 2.28, O115–Zr99 2.38, O117–Zr88 2.35"], "rise_from_its_starting_place_Å": 0.0, "bader_charges_e": {"Zr99": 2.7, "O111": -1.3, "O113": -1.26, "O115": -1.31, "O117": -1.26, "sum over the ligands": -1.52}, "gap_eV": {"r²SCAN+rVV10": 4.14, "HSE06-D3(BJ)": 5.23}, "dipole_e_Å": 0.56}, {"state": "the surface with 3 HCOO on its Zr atom and 3 H on its O atoms", "formula": "Zr₃₆C₃H₆O₇₈", "other_starts_relaxed_by_dft_lie_higher_by_eV": [0.21, 0.37, 0.42, 0.52, 0.6], "bonded_neighbours_Å": {"Zr99": "O96 2.08, O75 2.13, O105 2.14, O78 2.14, O102 2.19, O111 2.27, O120 2.40", "H113": "O107 0.97", "H118": "O108 0.98", "H119": "O106 0.96"}, "bonds_that_tie_it_to_the_surface_Å": {"Zr99": [2.08, 2.13, 2.14, 2.14, 2.19]}, "ligands'_bonds_to_metal_atoms_Å": ["HCOO: O109–Zr93 2.22, O111–Zr99 2.27", "HCOO: O114–Zr89 2.30, O114–Zr99 2.86, C115–Zr89 2.67, O116–Zr89 2.34", "HCOO: O120–Zr82 2.23, O120–Zr99 2.40, O122–Zr88 2.34"], "rise_from_its_starting_place_Å": 0.05, "bader_charges_e": {"Zr99": 2.72, "O109": -1.26, "O111": -1.26, "O114": -1.28, "O116": -1.27, "O120": -1.31, "O122": -1.26, "sum over the ligands": -2.26}, "gap_eV": {"r²SCAN+rVV10": 4.17, "HSE06-D3(BJ)": 5.26}, "band_edges_from_the_vacuum_eV": {"r²SCAN+rVV10": {"highest_filled": -6.35, "lowest_empty": -2.19}, "HSE06-D3(BJ)": {"highest_filled": -7.03, "lowest_empty": -1.77}}, "dipole_e_Å": 0.39}, {"state": "HCOOH", "formula": "CH₂O₂", "bonded_neighbours_Å": {"H1": "O2 0.97"}, "bader_charges_e": {"H1": 0.59, "O4": -1.21}}]}, "run_times": ["r²SCAN+rVV10 relaxation in our DFT code, with the learned potential PET-MAD choosing the steps, 14 runs (108 to 123 atoms): 32 to 409 s each on 16 vCPUs (AMD EPYC, Intel Xeon).", "r²SCAN+rVV10 single point in our DFT code, with a search for lower electronic states, 14 runs (108 to 123 atoms): 66 to 308 s each on 16 vCPUs (AMD EPYC, Intel Xeon).", "search for low forms with the learned potential PET-MAD and D3(BJ), 4 runs (111 to 123 atoms): 1,019 to 3,622 s each on 16 vCPUs (AMD EPYC, Intel Xeon).", "search for low forms with the learned potential PET-MAD and D3(BJ), 4 runs (108 to 123 atoms): 1,792 to 3,143 s each on 32 vCPUs (AMD EPYC, Intel Xeon).", "rev-vdW-DF2 single point in our DFT code, with a search for lower electronic states, 3 runs (108 to 123 atoms): 32 to 160 s each on 16 vCPUs (AMD EPYC, Intel Xeon).", "RPBE single point in our DFT code, with a search for lower electronic states, 3 runs (108 to 123 atoms): 24 to 104 s each on 16 vCPUs (AMD EPYC, Intel Xeon).", "HSE06-D3(BJ) single point in our DFT code, with a search for lower electronic states (108 atoms): 20 s on one H200.", "ωB97M-V single point in our DFT code, with a search for lower electronic states (108 atoms): 36 s on one H200.", "HSE06-D3(BJ) single point in our DFT code, with a search for lower electronic states, 2 runs (118 to 123 atoms): 616 to 1,033 s each on 16 vCPUs (Intel Xeon).", "ωB97M-V single point in our DFT code, with a search for lower electronic states, 2 runs (118 to 123 atoms): 1,424 to 6,029 s each on 16 vCPUs (AMD EPYC, Intel Xeon).", "search for a molecule's low forms with the learned potential OrbMol-v2 (5 atoms): 11 s on 8 vCPUs (AMD EPYC).", "r²SCAN+rVV10 relaxation of a molecule in our DFT code, with the learned potential OrbMol-v2 choosing the steps (5 atoms): 16 s on 16 vCPUs (AMD EPYC).", "r²SCAN+rVV10 single point of a molecule in our DFT code, with a search for lower electronic states (5 atoms): 40 s on 8 vCPUs (AMD EPYC).", "rev-vdW-DF2 single point of a molecule in our DFT code, with a search for lower electronic states (5 atoms): 21 s on 8 vCPUs (AMD EPYC).", "RPBE single point of a molecule in our DFT code, with a search for lower electronic states (5 atoms): 13 s on 8 vCPUs (AMD EPYC).", "HSE06-D3(BJ) single point of a molecule in our DFT code, with a search for lower electronic states (5 atoms): 28 s on 8 vCPUs (AMD EPYC).", "ωB97M-V single point of a molecule in our DFT code, with a search for lower electronic states (5 atoms): 72 s on 8 vCPUs (AMD EPYC)."]}